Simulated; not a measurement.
{"material": "amorphous Ge₄₃As₁₇Se₄₀", "nominal_atomic_percent": {"As": 17.0, "Ge": 43.0, "Se": 40.0}, "how_its_cells_were_made": "A learned potential (a NEP) cooled 6 melts of about 100 atoms (starting temperature 1200 K) at 0.7 K/ps, under 0.3 GPa, and another, PET-MAD, annealed them. VASP, in r²SCAN+rVV10 without spin, then relaxed each glass's atoms and volume at 0 K. The melts were cooled under a load, which was chosen to bring six trial glasses near their measured densities. So fast a quench leaves more disorder than a real glass has, and the composition may really crystallise or unmix.", "cell": "Number 2 of 6. One cell's values scatter about the glass's.", "atoms_in_the_cell": {"As": 18, "Ge": 44, "Se": 41}, "structure": {"method": "A learned potential's quench, last relaxed in r²SCAN+rVV10 by our DFT code.", "cubic_cell_side_angstrom": 13.902, "positions_angstrom": {"As": [[7.09, 4.38, 8.35], [11.36, 0.31, 6.66], [6.72, 5.42, 11.36], [2.72, 5.53, 10.75], [9.01, 3.39, 13.3], [9.48, 11.93, 9.68], [6.26, 9.36, 6.69], [6.47, 2.89, 2.26], [7.77, 1.53, 0.61], [11.89, 5.98, 13.87], [13.36, 7.81, 0.85], [13.66, 11.5, 8.02], [9.5, 6.77, 4.73], [11.99, 11.87, 6.24], [7.02, 8.91, 3.0], [7.36, 8.17, 8.58], [9.56, 4.54, 7.81], [3.84, 6.32, 8.68]], "Ge": [[9.46, 0.91, 2.41], [11.0, 13.8, 9.05], [7.41, 9.01, 0.5], [1.07, 13.45, 7.38], [7.24, 2.25, 9.6], [11.76, 5.96, 3.58], [13.41, 6.08, 6.8], [5.51, 12.87, 3.53], [9.08, 1.93, 11.29], [6.24, 13.45, 11.92], [8.31, 10.51, 5.85], [5.55, 7.27, 10.17], [10.07, 10.92, 7.49], [11.25, 2.5, 0.03], [8.67, 0.5, 4.85], [6.84, 3.76, 5.95], [0.77, 3.31, 4.81], [8.62, 6.97, 11.62], [4.72, 9.04, 11.81], [12.0, 9.68, 13.64], [12.17, 6.74, 11.58], [9.18, 6.98, 7.22], [3.72, 12.37, 0.39], [1.83, 9.84, 12.36], [9.18, 9.06, 4.09], [3.26, 1.37, 12.52], [7.32, 6.48, 3.46], [0.8, 11.44, 1.69], [6.01, 5.58, 13.74], [7.83, 4.92, 1.54], [7.06, 12.68, 9.53], [6.39, 1.79, 4.51], [1.96, 3.47, 9.59], [3.08, 11.35, 5.53], [11.58, 0.06, 13.08], [9.96, 10.79, 0.97], [2.71, 8.5, 8.41], [3.31, 4.82, 2.19], [0.37, 6.25, 10.3], [5.59, 11.18, 8.18], [1.34, 6.5, 3.97], [3.96, 2.35, 2.21], [3.1, 0.3, 8.85], [8.79, 9.26, 10.54]], "Se": [[13.67, 4.31, 8.9], [3.26, 2.62, 7.84], [11.1, 2.65, 2.43], [9.11, 7.35, 0.07], [1.16, 7.57, 13.1], [2.0, 13.66, 1.35], [12.83, 12.57, 10.0], [11.16, 2.01, 10.14], [3.23, 7.23, 2.83], [0.77, 4.68, 2.49], [13.76, 11.32, 13.22], [2.6, 9.04, 6.11], [7.96, 12.13, 4.05], [11.03, 13.08, 1.49], [5.97, 12.52, 1.06], [11.69, 9.06, 11.32], [13.47, 1.39, 7.11], [5.25, 7.82, 0.23], [6.98, 10.23, 12.07], [3.65, 12.78, 11.93], [1.4, 1.52, 10.87], [13.09, 3.96, 13.28], [1.87, 5.36, 6.03], [5.84, 5.85, 5.25], [13.33, 7.77, 4.54], [11.06, 9.83, 2.92], [3.98, 1.74, 4.59], [1.31, 12.8, 5.05], [7.18, 0.59, 7.93], [12.36, 4.25, 5.34], [4.32, 10.71, 3.68], [3.69, 10.44, 9.51], [0.46, 8.35, 9.13], [3.8, 4.61, 13.71], [10.91, 8.61, 7.73], [5.55, 1.98, 11.35], [10.29, 5.53, 10.67], [4.52, 12.82, 6.77], [2.87, 10.18, 0.76], [9.2, 3.76, 5.54], [9.16, 13.66, 12.34]]}}, "density": {"method": "The volume that VASP's r²SCAN+rVV10 gave after the learned potential's quench.", "known_error": "It was about 4% under the measured density in 32 chalcogenide glasses and films.", "g_per_cm3": 4.81}, "thermal_conductivity": {"method": "Calculated by the harmonic theory of Allen and Feldman, in r²SCAN+rVV10 without spin, by our plane-wave PAW DFT code. That relaxed the cell's atoms again at its volume, to 0.003 eV/Å, and found its force constants by perturbation theory, at 300 eV and Γ. They were interpolated to 4×4×4 wavevectors. The long-ranged forces of the Born charges are left out in this cell, where the filled and empty levels at that k-point, which may be a defect's, lie within 0.5 eV, and the levels there are smeared by 0.05 eV. A mode's diffusivity sums its couplings to the others by the heat flux, and we gave that sum's delta function a Gaussian's standard deviation of 0.44 meV, which is four spacings of the lower half of the modes. The modes have Bose–Einstein statistics, and the structure is frozen at every temperature. Anharmonicity, the long free paths of sound waves, any electrons' heat and a film's interfaces are left out.", "known_error": "It usually reads low, and it failed its check on changes. For about 35 chalcogenide glasses and films at room temperature, it gave a median of about 0.75 of the measured value, and 0.6 to 1.15 for eight in ten. Most bulk selenides read about 0.7, as did Ge₂Sb₂Te₅, the best-measured film, while one laboratory's films and two Te-rich glasses mostly read high. It followed the changes among bulk Ge–Ga–Se glasses, but among like tellurides it did worse than assuming none. Other temperatures are unchecked, and many such glasses soften or crystallise below 600 K.", "cautions": ["Some of these results are doubtful; see the notes after them."], "at_300_k_w_per_m_k": 0.186, "along_x_y_and_z_at_300_k_w_per_m_k": [0.177, 0.185, 0.197], "by_temperature_w_per_m_k": {"100 K": 0.165, "150 K": 0.177, "200 K": 0.182, "250 K": 0.185, "300 K": 0.186, "400 K": 0.188, "500 K": 0.189, "600 K": 0.189}, "notes_on_the_results": {"cautions": ["In this cell, some interpolated modes away from Γ are imaginary, and are left out."]}}, "run_times": ["r²SCAN+rVV10 relaxation, perturbation theory and Allen–Feldman sums in our DFT code (103 atoms): 1,115 s on 16 vCPUs (AMD EPYC)."]}